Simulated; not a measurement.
{"formula": "La2TiO5", "space_group": "Pnma", "property": "point defect", "of": {"defect": "La on Ti's site"}, "method": {"name": "r²SCAN supercell at one k-point, searched from several starting structures in PBEsol, relaxed in VASP, given its energies by single points in our DFT code, corrected for its size, and set against HSE06's band edges", "program": "VASP 6.6.1 for the supercells' structures, with our DFT code for their energies, our DFT code for the band edges and the permittivity, and pydefect 0.10.1 for the correction", "known_error": "This sort of defect wasn't checked systematically, but donors' levels deeper than 0.1 eV were 0.4 eV from measured ones on average, and anion vacancies' 0.6 eV, and localised holes were up to 0.8 eV too deep; formation energies were 0.5 eV off for Schottky and Frenkel pairs, nearly all in halides, and a like calculation of neutral oxygen vacancies was 0.8 eV off. All those tests but the oxygen vacancies' had VASP's energies for the supercells, and not our DFT code's. The cells weren't relaxed again in our DFT code, which would usually change the energies only slightly."}, "notes": ["Charges from +3 to −1 were calculated, in a supercell of 96 atoms whose images lie 11.0 Å apart. There, at one mean-value k-point, away from Γ, VASP relaxed 15 defect structures with PBEsol, and then, with r²SCAN, the best at each charge that the defect held. A relaxation stops, often at its first step in the second functional, once it is predicted to gain under 4 meV more in the first or 8 meV in the second, and that gain is counted. One that runs out of steps may have up to 50 meV left. The size correction (after Kumagai and Oba) uses a static permittivity of 15 to 72 by axis.", "Where La has a partly filled d or f shell, its levels are less sure, since r²SCAN misplaces such a shell.", "Its structure at a charge of +1 isn't described here, and may differ by bonds that are broken or made. Only the nearest neighbours are listed, so longer bonds may be left out. In such a compound of Ti, HSE06's gap may be too wide as well as too narrow, and the levels' depths err with it. The edges' error also passes into the formation energies of charged states, and of those with a shallow or localised carrier.", "The remaining notes are on the crystal's structure and ground state.", "In a wide-gap oxide of Ti, V, Nb, Ta, Mo or W, the gap in r²SCAN is typically 0 to 15% below the measured edge of absorption, by our tests."], "caution": "Some of these results are doubtful; see the notes after them.", "structure": {"cell": {"a": 11.038, "b": 3.929, "c": 11.431}, "sites": [["La", "4c", 0.096, 0.25, 0.2157], ["La", "4c", 0.1364, 0.25, 0.5608], ["Ti", "4c", 0.1935, 0.25, 0.8722], ["O", "4c", 0.0385, 0.25, 0.8299], ["O", "4c", 0.2264, 0.25, 0.0337], ["O", "4c", 0.2618, 0.25, 0.3758], ["O", "4c", 0.2811, 0.25, 0.7298], ["O", "4c", 0.4915, 0.25, 0.102]], "relaxed_in": "r²SCAN", "starting_structure": "a measured one from the Crystallography Open Database"}, "values": {"host_band_gap_eV": 5.12, "stable_charges": null, "transition_levels": [{"charges": "+2/+1", "above_valence_band_eV": null, "below_conduction_band_eV": null}, {"charges": "+1/0", "above_valence_band_eV": null, "below_conduction_band_eV": null}, {"charges": "0/-1", "above_valence_band_eV": null, "below_conduction_band_eV": null}], "formation_energy_with_fermi_level_at_valence_band_top_eV": {"+2": null, "+1": null, "0": null, "-1": 3.47}, "formation_energy_with_fermi_level_in_mid_gap_eV": 0.91, "growth_for_these_energies": {"favours_the_defect": "most", "chemical_potentials_from_elements_at_0_K_eV": {"La": -7.56, "Ti": -8.81}, "in_equilibrium_with": ["O₂ gas at 1000 K and 1 bar", "solid La₂O₃ from the Materials Project"]}, "opposite_growth": {"chemical_potentials_from_elements_at_0_K_eV": {"La": -2.0, "Ti": -0.86}, "in_equilibrium_with": ["solid La₅Ti₅O₁₇", "solid LaTiO₃ from the Materials Project"], "adds_to_formation_energy_eV": 2.39}, "unpaired_electrons": {"+2": null, "+1": 0, "0": 1, "-1": 0}}, "ground_state": {"method": "r²SCAN", "program": "our DFT code", "energy_above_hull_meV_per_atom": 0, "magnetic_order": "none"}, "notes_on_the_results": {"notes": ["Aligned by the mean electrostatic potential, HSE06's valence-band top lies 0.69 eV below r²SCAN's, and its conduction-band bottom 0.60 eV above r²SCAN's, whose gap is 3.84 eV with the supercell's settings. Unless it is said below, a deep level stays put while those edges move, so its depth changes by that edge's shift.", "The formation energies and levels are from single points in our DFT code with r²SCAN, at the same k-point, on the structures that VASP relaxed: the perfect cell's and the defect's at charges of +2, +1, 0 and −1, and also as the trapped hole distorts it. The elements' energies are our DFT code's too, as the chemical potentials are. The structures, the spins, the orbitals that decide which states count and the relaxation that follows a capture are VASP's. So are r²SCAN's own gap and band edges above, and the energy by which the perfect crystal traps a carrier, which therefore compares only roughly with the energies here.", "At a charge of −1, it has 5 O at 2.23 to 2.34 Å, where Ti had 5 O at 1.78 to 2.03 Å, and lies 0.3 Å off the site, and one O atom has moved 0.8 Å away from the defect's site. At a charge of +2, with one unpaired electron and 81% of the atoms' spin on two O, it has 5 O at 2.16 to 2.55 Å, where Ti had 5 O at 1.78 to 2.03 Å, and lies 0.3 Å off the site, and one O atom has moved 2.5 Å off its site, and two O have formed a bond of 1.34 Å. At a charge of 0 the defect has the localised hole. It is shared by two O, which close from 2.57 to 2.22 Å and hold 45% and 38% of its orbital.", "The following capture's numbers are only for information, and aren't settled, since the energy of one of its two charges isn't. At a charge of 0 the defect can capture an electron from the conduction-band bottom, which frees 4.17 eV. The atoms then move, by 3.6 amu^½ Å in mass-weighted distance, and give 1.49 eV to phonons, so the emission peaks at 2.68 eV. Of that relaxation, 0.33 eV is the correction for the cell's size, mostly for the ions' polarisation beyond it. The motion and its forces are only those within the cell. By the forces that set off that motion, the phonons' mean energy is 58 meV, and so the Huang–Rhys factor is 26. That makes the band 0.69 eV wide at half its height in the cold, and 0.77 eV at 300 K. The two states' parabolas cross 1.2 eV up, which is the classical barrier to capture without light. Any error in HSE06's gap passes into these energies.", "The closed shell at a charge of +1 came out unstable beside a stable open one, from whose structure it wasn't started. So a lower form or spin of it may have been missed, and its energy and levels aren't settled. A hole traps itself beside it by 0.95 eV, and in the perfect crystal by 0.90 eV, both by VASP, so the defect hardly binds it, and the energy and levels at a charge of 0 aren't counted.", "These numbers aren't settled, and are only for information. With the Fermi level at the valence-band top, the formation energy came out at 2.19 eV at a charge of +1 and 2.52 eV at 0. A localised carrier's energy is from an orbital of the distorted cell without it, and moves with its band edge from r²SCAN to HSE06.", "O₂ is taken as no richer than at 1000 K and 1 bar, and all else is at 0 K. With the Fermi level less than 1.65 eV below the conduction-band bottom its energy is below zero, so it would form until it had pushed the Fermi level back. The supercell's shape and volume were held, and the strain around this La reaches its images, so the formation energies may be too high or too low.", "With two or more holes, this defect may have a lower structure than the search found, since two O atoms can then bond, and not every pair was tried. So the values that this is likeliest to change aren't given, and the others are for the structures that were found."]}, "run_times": {"this_property": ["Our DFT code, r²SCAN single point, 7 runs: from 21 s (32 atoms, 20 k-points) to 3.4 min (96 atoms, 1 k-point, spin-polarised) on 4 vCPUs, summing to 14 min.", "Our DFT code, HSE06 single point with band energies (32 atoms, 12 k-points, bands at 2 k-points): 4.9 min on 16 vCPUs (AMD EPYC).", "Our DFT code, r²SCAN single point with band energies (32 atoms, 48 k-points, bands at 4 k-points): 12 s on 16 vCPUs (AMD EPYC).", "Our DFT code, r²SCAN single point with band energies (32 atoms, 48 k-points, bands at 13 k-points): 65 s on 4 vCPUs (Intel Xeon).", "Our DFT code, r²SCAN DFPT Γ-point phonons, permittivity and Born charges with their ground state (32 atoms, 20 k-points, further k-points of its own for the field's response): 1.9 min on 16 vCPUs (AMD EPYC).", "pydefect, finite-size charge corrections, 25 runs: 3 to 9 s each on 4 vCPUs, summing to 1.8 min.", "Its runs, timed or not, include those on the perfect crystal, and any on an element, but not those behind its hull of competing phases."]}}